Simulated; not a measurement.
{"formula": "Cu5O4(AsO4)2", "space_group": "P-1", "property": "orbital make-up of the electronic states", "method": {"name": "r²SCAN, with Löwdin's projections of the states", "program": "our DFT code", "known_error": "In our tests on 61 crystals, our DFT code and VASP agreed within 0.05 eV on a centre and 1 point on a share nine times in ten, but another choice of orbitals often changes a share by 10 to 60% of itself, and typically moves a centre by 0.1 eV, or by 0.3 for an early metal's d and 0.7 for a metal's p."}, "notes": ["Our DFT code projects the states on free atoms' orbitals, made orthogonal by Löwdin's method, and our own script averages over energy, so counts and shares are approximate.", "A shell's centre is the mean energy of the middle 80% of its filled states, over all its element's atoms, and its marks are the means around their 10% and 90% points. Its count includes its share of the bonds, so a formally empty shell has one too.", "What a shell has below the lowest energy that is counted, as in the 2s bands of N, O and F, is left out, so its count can be short.", "Energies are from the valence-band top, and states are counted down to −12 eV, or −17 for As 4s. A shell may have gaps between its marks, so its centre is a mean and needn't be a level. Weight in a distant band can pull a mark far out, and the centre too.", "The shares of the highest filled and the lowest empty state are means over any states that are degenerate with them. Those within 0.3 eV can differ, since a flatter band nearby can outweigh that state.", "The rest of the states lies in shells that aren't named, such as most elements' outer s, or in no orbital, as between the atoms. Most metals' empty p shells aren't projected on, so their neighbours' counts and shares take in part of that weight.", "The remaining notes are on the crystal's structure and ground state.", "r²SCAN can choose the wrong magnetic order, or give one to a crystal that really has none."], "caution": "The crystal's structure or ground state is in some doubt; see the notes after the results.", "structure": {"cell": {"a": 5.965, "b": 6.039, "c": 7.059, "alpha": 110.98, "beta": 97.99, "gamma": 106.15}, "sites": [["Cu", "1a", 0, 0, 0], ["Cu", "2i", 0.3251, -0.0029, 0.3428], ["Cu", "2i", 0.3323, 0.4985, 0.3182], ["As", "2i", 0.183, 0.4642, 0.8119], ["O", "2i", 0.0036, 0.6178, 0.7468], ["O", "2i", 0.0103, 0.1645, 0.783], ["O", "2i", 0.3119, 0.1708, 0.1771], ["O", "2i", 0.3332, 0.3959, 0.6197], ["O", "2i", 0.347, 0.64, 0.0573], ["O", "2i", 0.3551, 0.8187, 0.5007]], "relaxed_in": "r²SCAN", "starting_structure": "a calculated one from the Alexandria database"}, "values": {"filled_shells": {"Cu 3d": {"electrons_per_atom": 9.0, "centre_eV": -2.82, "lower_mark_eV": -5.6, "upper_mark_eV": -0.8}, "As 4s": {"electrons_per_atom": 0.5, "centre_eV": -9.27, "lower_mark_eV": -9.6, "upper_mark_eV": -5.5}, "As 4p": {"electrons_per_atom": 1.2, "centre_eV": -5.28, "lower_mark_eV": -6.8, "upper_mark_eV": -2.0}, "O 2p": {"electrons_per_atom": 4.9, "centre_eV": -3.4, "lower_mark_eV": -6.6, "upper_mark_eV": -0.8}}, "shares_within_0.3_eV_of_the_valence_band_top_percent": {"O 2p": 53, "Cu 3d": 42, "As 4p": 1, "the rest": 4}, "shares_within_0.3_eV_of_the_conduction_band_bottom_percent": {"O 2p": 53, "Cu 3d": 42, "the rest": 5}, "shares_of_the_highest_filled_state_percent": {"Cu 3d": 50, "O 2p": 46, "the rest": 3}, "shares_of_the_lowest_empty_state_percent": {"O 2p": 51, "Cu 3d": 43, "the rest": 5}}, "ground_state": {"method": "r²SCAN", "program": "our DFT code", "energy_above_hull_meV_per_atom": 68, "magnetic_order": "antiferromagnetic"}, "notes_on_the_results": {"notes": ["The remaining notes are on the crystal's structure and ground state.", "Without a U, the gap in r²SCAN of a compound with moments on an open d shell can be several times too narrow."]}, "run_times": {"this_property": ["Our DFT code, r²SCAN single point with density of states (38 atoms, 4×4×4 k-mesh, 448-point k-mesh for the density of states, spin-polarised): 4.8 min on 16 vCPUs (AMD EPYC)."]}}